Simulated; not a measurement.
{"formula": "C12N2F10", "space_group": "C2/c", "property": "spin–orbit splittings at the band edges", "method": {"name": "r²SCAN with spin–orbit coupling", "program": "dft", "known_error": "In our tests on 11 semiconductors with no atom heavier than tellurium, r²SCAN's split-off energies were typically 5% under the measured ones (in Carrier and Wei, arXiv:cond-mat/0403409), while its gaps are usually too narrow, and its spin splittings have had only one test against measurement (Sakano et al., arXiv:1205.3005)."}, "notes": ["The bands, and so the gap, were made self-consistent with spin–orbit coupling, with no atom moved.", "The crystal has an inversion, which with time reversal keeps every level twofold, so no band's spins are split.", "Coordinates of k are in the reciprocal axes of the conventional cell.", "The remaining notes are on the crystal's structure and ground state.", "In a crystal of molecules, the gap in r²SCAN+rVV10 was typically 35 to 45% narrower than by G₀W₀ in our tests."], "values": {"r²SCAN_gap_without_the_coupling_eV": 2.02, "r²SCAN_gap_with_the_coupling_eV": 2.02, "valence_top_at": "near k = (0.04, 0.46, 0)", "conduction_bottom_at": "zone-boundary point k = (1, 0, 0)", "valence_spin_splitting_meV": 0, "valence_spin_splitting_coefficient_α_eV_Å": 0, "conduction_spin_splitting_meV": 0, "conduction_spin_splitting_coefficient_α_eV_Å": 0}, "structure": {"cell": {"a": 16.554, "b": 7.458, "c": 8.677, "beta": 97.1}, "sites": [["C", "8f", 0.0777, 0.2181, 0.3687], ["C", "8f", 0.0957, 0.3903, 0.3228], ["C", "8f", 0.1093, 0.071, 0.2983], ["C", "8f", 0.1464, 0.4135, 0.2094], ["C", "8f", 0.1604, 0.0955, 0.1856], ["C", "8f", 0.1813, 0.2681, 0.1382], ["N", "8f", 0.2326, 0.3149, 0.0297], ["F", "8f", 0.0301, 0.1937, 0.4788], ["F", "8f", 0.0634, 0.4695, 0.8872], ["F", "8f", 0.0902, 0.0934, 0.8404], ["F", "8f", 0.163, 0.4199, 0.6696], ["F", "8f", 0.1885, 0.0514, 0.6241]], "relaxed_in": "r²SCAN+rVV10", "starting_structure": "a measured one from the Crystallography Open Database"}, "ground_state": {"method": "r²SCAN+rVV10", "program": "dft", "energy_above_hull_meV_per_atom": 383, "magnetic_order": "none"}, "notes_on_the_results": {"notes": ["Without the coupling, neither edge is a threefold level that lies clear of the other bands, so no split-off energy is given.", "The remaining notes are on the crystal's structure and ground state.", "Its volume ends 9% smaller than in the measured structure from which it began. The calculation leaves out thermal and zero-point expansion."]}, "run_times": {"this_property": ["r²SCAN single point, 2 runs (48 atoms): 13 s (18 k-points) and 40 s (90 k-points) on 4 vCPUs.", "r²SCAN single point with band energies, 2 runs (48 atoms, 18 k-points): 11 s (bands at 29 k-points) and 19 s (bands at 66 k-points) on 16 vCPUs (AMD EPYC).", "r²SCAN+SOC single point with band energies (48 atoms, 18 k-points, with a search for the band edges over many further k-points): 24 s on 16 vCPUs (Intel Xeon).", "Together these used 18 vCPU-minutes."]}}